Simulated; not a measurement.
{"formula": "Ca2CuFeO3Se", "space_group": "P4/nmm", "property": "electric field gradients and quadrupole couplings", "method": {"name": "r²SCAN", "program": "dft", "known_error": "In our tests on 74 crystals, none a known magnet or with a U, 83 quadrupole couplings lay typically 10% from the measured ones, but small ones can be far off, and in four salts with nearly degenerate d orbitals Fe's Mössbauer splittings were mostly 1.6 to 3 times too large."}, "notes": ["The gradients are for atoms at rest. Vzz is the tensor's principal value of largest size. A coupling is the size of eQVzz/h, for the isotope's tabulated quadrupole moment Q (Stone, IAEA, INDC(NDS)-0833, 2021). A site's number counts its element's sites in the structure's order.", "The gradients are those of the magnetic state, whose order, uneven filling of the orbitals or slight distortion can give a site a gradient or an asymmetry that the structure's symmetry forbids. Where it makes a site's atoms differ, the largest is given. An NQR line leaves out the hyperfine field of that order, which would split it.", "The remaining notes are on the crystal's structure and ground state.", "r²SCAN can choose the wrong magnetic order, or give one to a crystal that really has none."], "caution": "The crystal's structure or ground state is in some doubt; see the notes after the results.", "structure": {"origin_choice": 2, "cell": {"a": 3.835, "c": 15.341}, "sites": [["Ca", "2c", 0.25, 0.25, 0.199], ["Ca", "2c", 0.25, 0.25, 0.4158], ["Cu", "2a", 0.75, 0.25, 0], ["Fe", "2c", 0.25, 0.25, 0.6836], ["O", "2c", 0.25, 0.25, 0.5608], ["O", "4f", 0.75, 0.25, 0.2947], ["Se", "2c", 0.25, 0.25, 0.896]], "relaxed_in": "r²SCAN", "starting_structure": "a calculated one from the Open Quantum Materials Database"}, "values": {"sites": {"Ca1": {"Vzz_1e21_V_per_m2": 0.43, "asymmetry": 0.0, "isotope": "43Ca", "quadrupole_coupling_size_MHz": 0.429, "highest_NQR_line_MHz": 0.092}, "Ca2": {"Vzz_1e21_V_per_m2": -3.9, "asymmetry": 0.0, "isotope": "43Ca", "quadrupole_coupling_size_MHz": 3.84, "highest_NQR_line_MHz": 0.824}, "Cu": {"Vzz_1e21_V_per_m2": -0.63, "asymmetry": 0.0, "Vzz_axis": "along c", "isotope": "63Cu", "quadrupole_coupling_size_MHz": 3.36, "highest_NQR_line_MHz": 1.68}, "Fe": {"Vzz_1e21_V_per_m2": 3.65, "asymmetry": 0.0}, "O1": {"Vzz_1e21_V_per_m2": 0.45, "asymmetry": 0.06, "isotope": "17O", "quadrupole_coupling_size_MHz": 0.281, "highest_NQR_line_MHz": 0.084}, "O2": {"Vzz_1e21_V_per_m2": 4.41, "asymmetry": 0.72, "isotope": "17O", "quadrupole_coupling_size_MHz": 2.73, "highest_NQR_line_MHz": 0.757}, "Se": {"Vzz_1e21_V_per_m2": 7.81, "asymmetry": 0.0}}}, "ground_state": {"method": "r²SCAN", "program": "dft", "energy_above_hull_meV_per_atom": 11, "magnetic_order": "antiferromagnetic"}, "notes_on_the_results": {"notes": ["By Löwdin's projections, Cu's d orbitals hold 9.85 electrons, and dxy + dx²−y² − (dxz + dyz)/2 − dz² is +0.01, with z along the axis of Vzz. These counts move charge from anions to cations, so they compare only between sites with like neighbours, and to about 0.03 electron. A positive imbalance makes Vzz more positive, but uneven p orbitals, which aren't counted, often outweigh it.", "The remaining notes are on the crystal's structure and ground state.", "Without a U, the gap in r²SCAN of a compound with moments on an open d shell can be several times too narrow."]}, "run_times": {"this_property": ["r²SCAN single point with electric field gradients (32 atoms, 100 k-points, spin-polarised): 36 s on 16 vCPUs (AMD EPYC).", "r²SCAN single point (32 atoms, 100 k-points, spin-polarised): 57 s on 16 vCPUs (AMD EPYC).", "Together these used 25 vCPU-minutes."]}}